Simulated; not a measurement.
{"formula": "Na15Pb4", "space_group": "I-43d", "property": "optical response and colour of a metal", "method": {"name": "r²SCAN", "program": "dft", "known_error": "In our tests on 21 metals, its reflectance near 633 nm missed the measured one by 4 percentage points in the median, but by 19 to 28 in copper, TiN and AuAl₂, and in an earlier test by 38 in VN."}, "notes": ["The spectrum is that of independent particles, without local fields or spin–orbit coupling. The free electrons' damping isn't calculated, but taken as 0.1 eV. The transitions between bands are smeared by 0.1 eV, and their lifetimes, which would smooth peaks and dips, are left out.", "A reflectance is a flat surface's at normal incidence, and the colour is that of its mirror reflection in daylight. They and ε are means over polarisations. The film is free-standing and has that mean ε, and the sunlight is AM1.5G. The sphere is far smaller than the wavelength, and a value for a range is a mean over photon energy. The dip is the lowest clear local minimum from 390 to 750 nm, and its place is only rough.", "These are the figures of the magnetic order that is given, and can change much with that order. The plasma energy and colour can be far off if the moments are false.", "The lowest plasmon is taken as the first energy at which ε₁ rises through zero with an ε₂ under 2, or under 5 if that zero is sharp. The strongest peak of energy loss can lie far higher."], "caution": "The crystal's structure or ground state is in some doubt; see the notes after the results.", "structure": {"cell": {"a": 13.204}, "sites": [["Na", "12a", 0.375, 0, 0.25], ["Na", "48e", 0.0392, 0.3761, 0.1517], ["Pb", "16c", 0.2083, 0.2083, 0.2083]], "relaxed_in": "r²SCAN", "starting_structure": "a measured one from the Crystallography Open Database"}, "values": {"unscreened_plasma_energy_of_free_electrons_eV": 1.03, "lowest_plasmon_eV": 7.73, "interband_onset_eV": null, "reflectance_percent": {"450 nm": 47, "550 nm": 55, "633 nm": 55, "650 nm": 55}, "permittivity_at_633_nm": {"ε1": -3.7, "ε2": 17}, "dip_in_reflectance": {"wavelength_nm": 420, "reflectance_percent": 47}, "interband_ε2": {"0.5 eV": 9.6, "0.75 eV": 10, "1 eV": 21, "1.25 eV": 29, "1.5 eV": 25, "2 eV": 16, "3 eV": 8.4, "5 eV": 1.8}, "plasmonic_quality_−ε1/ε2_at_633_nm": 0.22, "colour_CIELAB": {"L*": 78, "a*": -1, "b*": 7, "C*": 7}, "sunlight_absorbed_by_an_opaque_piece_percent": 48, "daylight_through_a_10_nm_film_percent": 34, "absorption_of_a_small_sphere_in_water_um2_per_um3": {"400 to 700 nm": 25, "700 to 1350 nm": 5.0}, "mean_interband_ε2_from_800_to_2500_nm": 20}, "ground_state": {"method": "r²SCAN", "program": "dft", "energy_above_hull_meV_per_atom": 0, "magnetic_order": "ferromagnetic", "kind_of_order_is_decided_in_this_method": false}, "notes_on_the_results": {"notes": ["The mean ε₁ first rises through zero at 0.37 eV, but with an ε₂ of 16 that is too damped to count as a plasmon. The lowest zero that is sharp, or has little loss, is the plasmon at 7.73 eV.", "Up to 8 eV, the mean ε₂ of the transitions between bands has a local peak of 29 at 1.3 eV. It is already over 1 at 0.3 eV, the lowest energy that is looked at, so no onset is given. A clear window, in which it stays under 1 just above the plasmon, is looked for only where the plasmon lies under 5 eV.", "The absorption of a small sphere of it in water has no strong, clear peak between 0.5 and 5 eV, but rises to 226 μm² per μm³ by 5 eV. The sphere's plasmon needs ε₁ near −3.5 and a small ε₂.", "The remaining notes are on the crystal's structure and ground state.", "The magnetic order is undecided, since the lowest states are too close to rank with confidence. DFT often gives a metal weak moments that the real one lacks, so this one's may not be real.", "The moments vanish in a run with spin–orbit coupling, so the magnetic order that is given may exist only without it."]}, "run_times": {"this_property": ["r²SCAN single point with independent-particle optics (38 atoms, 5×5×5 k-mesh, 500 bands, k·p interpolation between the k-points, spin-polarised): 5.5 min on 16 vCPUs (Intel Xeon)."]}}